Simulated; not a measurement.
{"formula": "Ca2Ir3ZnGa4", "space_group": "P-4m2", "property": "orbital make-up of the electronic states", "method": {"name": "r²SCAN, with Löwdin's projections of the states", "program": "our DFT code", "known_error": "In our tests on 61 crystals, our DFT code and VASP agreed within 0.05 eV on a centre and 1 point on a share nine times in ten, but another choice of orbitals often changes a share by 10 to 60% of itself, and typically moves a centre by 0.1 eV, or by 0.3 for an early metal's d and 0.7 for a metal's p."}, "notes": ["Our DFT code projects the states on free atoms' orbitals, made orthogonal by Löwdin's method, and our own script averages over energy, so counts and shares are approximate.", "A shell's centre is the mean energy of the middle 80% of its filled states, over all its element's atoms, and its marks are the means around their 10% and 90% points. Its count includes its share of the bonds, so a formally empty shell has one too.", "In our tests against measurement (in arXiv:1505.05245 and arXiv:2007.11150), r²SCAN put the d states of Zn and Cd 1.6 to 3.2 eV too high.", "Energies are from the Fermi level, and states are counted down to −12 eV, or −17 for Zn 3d, Ga 4s and Ga 4p. A shell may have gaps between its marks, so its centre is a mean and needn't be a level. Weight in a distant band can pull a mark far out, and the centre too.", "Densities of states are of both spins, and are converged to about 5%, except beside narrow peaks and in dips. Those at the Fermi level are averaged over about 0.1 eV, so beside a steep edge they take in its tail.", "The rest of the states lies in shells that aren't named, such as most elements' outer s, or in no orbital, as between the atoms. Most metals' empty p shells aren't projected on, so their neighbours' counts and shares take in part of that weight.", "The empty d shell of Ca is projected on for the shares, and not for the counts.", "The d shell of Ca is wide enough to take in part of the neighbours' states, so its weight at the Fermi level can be too high.", "These states are calculated without spin–orbit coupling, which would split Ir 5d."], "values": {"filled_shells": {"Ir 5d": {"electrons_per_atom": 8.3, "centre_eV": -2.55, "lower_mark_eV": -4.4, "upper_mark_eV": -1.2}, "Zn 3d": {"electrons_per_atom": 9.9, "centre_eV": -7.72, "lower_mark_eV": -8.1, "upper_mark_eV": -7.2}, "Ga 4s": {"electrons_per_atom": 1.3, "centre_eV": -6.99, "lower_mark_eV": -9.3, "upper_mark_eV": -2.6}, "Ga 4p": {"electrons_per_atom": 2.4, "centre_eV": -3.42, "lower_mark_eV": -7.0, "upper_mark_eV": -0.6}}, "states_at_the_fermi_level_per_eV_per_atom": 0.46, "mean_states_per_eV_per_atom_in_ranges_from_the_fermi_level": {"−1.5 to 0 eV": 0.44, "−0.3 to 0 eV": 0.46, "0 to 0.3 eV": 0.42, "0 to 1.5 eV": 0.45}, "shares_at_the_fermi_level_percent": {"Ga 4p": 35, "Ir 5d": 34, "Ca 3d": 12, "Ga 4s": 6, "the rest": 12}, "states_at_the_fermi_level_per_eV_per_atom_of_its_element": {"Ca 3d": 0.27, "Ir 5d": 0.52, "Zn 3d": 0.018, "Ga 4s": 0.073, "Ga 4p": 0.4}}, "structure": {"cell": {"a": 4.103, "c": 10.791}, "sites": [["Ca", "2g", 0, 0.5, 0.2567], ["Ir", "1a", 0, 0, 0], ["Ir", "2g", 0, 0.5, 0.6344], ["Zn", "1b", 0.5, 0.5, 0], ["Ga", "1c", 0.5, 0.5, 0.5], ["Ga", "1d", 0, 0, 0.5], ["Ga", "2g", 0, 0.5, 0.8639]], "relaxed_in": "r²SCAN", "starting_structure": "a calculated one from the Alexandria database"}, "ground_state": {"method": "r²SCAN", "program": "our DFT code", "energy_above_hull_meV_per_atom": 46, "magnetic_order": "none"}, "notes_on_the_results": {"notes": ["Within 1.5 eV of the Fermi level the density of states, per eV and atom and averaged over about 0.1 eV, is highest (0.61) at the lower end of that range. Within 1.5 eV of the Fermi level it is lowest (0.34) at −1.00 eV."]}, "run_times": {"this_property": ["Our DFT code, r²SCAN single point with density of states, 2 runs (10 atoms, 324 k-points, 1,536-point k-mesh for the density of states): 28 to 32 s each on 16 vCPUs (AMD EPYC).", "Of these, the runs added for the analysis of the shells (methods run: r²SCAN) used 8.5 vCPU-minutes.", "Of these, the runs added for the analysis of the Fermi level (methods run: r²SCAN) used 7.5 vCPU-minutes.", "A calculation may also rest on runs that weren't added for it."]}}